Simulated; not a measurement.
{"formula": "Rb2TeSe4", "space_group": "C2/m", "property": "refractive index and optical absorption", "method": {"name": "r²SCAN+rVV10 by independent particles, moved to HSE06's gap, without excitons, local fields, phonons or spin–orbit coupling", "program": "dft", "known_error": "In our tests on 54 crystals with direct gaps over 1.2 eV, it missed the refractive index measured below the gap by 3% on average, while Abbe numbers were about a quarter too high, and absorption near the edge was often only half the measured."}, "notes": ["If p, d or f levels of Te form a band edge, spin–orbit coupling mixes them, which can brighten a weak or forbidden transition, though not one that parity forbids, and can shrink the spread between polarisations.", "The onsets share the error of HSE06's gap. In our tests on 150 semiconductors to which it gave 1 to 4 eV, HSE06 missed the measured gap by 0.3 eV on average, and was up to about 1 eV too narrow in ionic ones.", "Coordinates of k are in the reciprocal axes of the conventional cell.", "The remaining notes are on the crystal's structure and ground state.", "Without spin–orbit coupling, a narrow gap in r²SCAN+rVV10 of a compound of Sb, Te, Hg or Tl can be too wide as well as too narrow."], "caution": "Some of these results are doubtful; see the notes after them.", "structure": {"cell": {"a": 10.995, "b": 8.561, "c": 5.283, "beta": 116.24}, "sites": [["Rb", "4i", 0.3235, 0, 0.6662], ["Te", "2a", 0, 0, 0], ["Se", "8j", 0.0849, 0.2373, 0.7381]], "relaxed_in": "r²SCAN+rVV10", "starting_structure": "a calculated one from the Materials Project"}, "values": {"refractive_index_at_long_wavelengths": 2.76, "electronic_permittivity": 7.61, "refractive_index_at_589_nm": 3.49, "refractive_index_at_589_nm_by_polarisation": {"nearly perpendicular to the bc plane": 3.27, "along b": 3.49, "at 9° from c": 3.73}, "birefringence_at_long_wavelengths": 0.449, "birefringence_at_589_nm": 0.453, "abbe_number": null, "onset_of_direct_absorption_at_1_per_μm_eV": 1.79, "onset_above_band_gap_eV": 0.13, "onset_of_direct_absorption_at_10_per_μm_eV": 2.09, "direct_absorption_at_589_nm_per_μm": 11, "efficiency_of_an_ideal_solar_cell_0.5_μm_thick_by_direct_absorption_percent": 24.5}, "ground_state": {"method": "r²SCAN+rVV10", "program": "dft", "energy_above_hull_meV_per_atom": 0, "magnetic_order": "none"}, "notes_on_the_results": {"notes": ["Every transition is moved up by 0.49 eV, which makes the least direct gap 1.79 eV, as in HSE06. The band gap in HSE06 is 1.66 eV, and without phonons nothing is absorbed between the two.", "The transition across r²SCAN+rVV10's least direct gap, at a point near k = (0.73, 0.41, −0.35), is weak: its Kane energy 2|p|²/m is 0.46 eV, as a mean over polarisations. The first transition at that point whose mean Kane energy is 1 eV or more lies 1.04 eV higher.", "Some polarisation reaches 1 per μm at 1.79 eV, and at 2.08 eV all of them do, a spread of 0.29 eV. The first polarisation lies along b and the last at 9° from c, 90° apart.", "Up to 9 eV, the mean ε₂, smoothed, has peaks of 13 at 3.0 eV, 6.4 at 5.0 eV and 5.4 at 6.7 eV.", "Light of 589 nm lies above the direct gap, so the index there is the real part of a complex one, which we haven't tested and which can change fast with the wavelength. The mean index rises by 0.1232 from 656 to 486 nm, for an Abbe number of 20.2, which doesn't count, since the crystal absorbs at or near those wavelengths.", "Sunlight (AM1.5G) offers 23.6 mA/cm² above the band gap of 1.66 eV, of which a film 500 nm thick on a mirror, with no reflection at its front, absorbs 19.6 by direct transitions. With only the radiative loss of a perfect absorber with that gap, a film's efficiency would be 24.5%."]}, "run_times": {"this_property": ["HSE06 single point with band energies (7 atoms, 75 k-points, bands at 7 k-points): 24 s on 16 vCPUs (AMD EPYC).", "r²SCAN+rVV10 single point with independent-particle optics, 2 runs (7 atoms, 90 k-points): 20 s (1 k-point for the optics, 12 empty bands) and 4.0 min (40 empty bands) on 4 vCPUs (AMD EPYC).", "Together these used 24 vCPU-minutes."]}}